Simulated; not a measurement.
{"formula": "Y2MgFeC", "space_group": "P4/mmm", "property": "orbital make-up of the electronic states", "method": {"name": "r²SCAN, with Löwdin's projections of the states", "program": "our DFT code", "known_error": "In our tests on 61 crystals, our DFT code and VASP agreed within 0.05 eV on a centre and 1 point on a share nine times in ten, but another choice of orbitals often changes a share by 10 to 60% of itself, and typically moves a centre by 0.1 eV, or by 0.3 for an early metal's d and 0.7 for a metal's p."}, "notes": ["Our DFT code projects the states on free atoms' orbitals, made orthogonal by Löwdin's method, and our own script averages over energy, so counts and shares are approximate.", "A shell's centre is the mean energy of the middle 80% of its filled states, over all its element's atoms, and its marks are the means around their 10% and 90% points. Its count includes its share of the bonds, so a formally empty shell has one too.", "Energies are from the Fermi level, and states are counted down to −12 eV, or −17 for Y 4d and C 2p. A shell may have gaps between its marks, so its centre is a mean and needn't be a level. Weight in a distant band can pull a mark far out, and the centre too.", "Densities of states are of both spins, and are converged to about 5%, except beside narrow peaks and in dips. Those at the Fermi level are averaged over about 0.1 eV, so beside a steep edge they take in its tail.", "The rest of the states lies in shells that aren't named, such as most elements' outer s, or in no orbital, as between the atoms. Most metals' empty p shells aren't projected on, so their neighbours' counts and shares take in part of that weight.", "The d shell of Y is wide enough to take in part of the neighbours' states, so its weight in the filled states and at the Fermi level can be too high.", "The remaining notes are on the crystal's structure and ground state.", "r²SCAN puts the magnetic metals Cr, Fe and Co too low in energy beside many of their compounds, so one that has been made can seem unstable, most of all where that element is among its competing phases.", "r²SCAN can give a metal moments that are too large, or that the real one lacks, and can choose the wrong order."], "values": {"filled_shells": {"Y 4d": {"electrons_per_atom": 2.3, "centre_eV": -1.73, "lower_mark_eV": -5.1, "upper_mark_eV": -0.3}, "Fe 3d": {"electrons_per_atom": 6.7, "centre_eV": -2.28, "lower_mark_eV": -4.2, "upper_mark_eV": -0.6}, "C 2p": {"electrons_per_atom": 3.5, "centre_eV": -2.97, "lower_mark_eV": -4.8, "upper_mark_eV": -1.3}}, "states_at_the_fermi_level_per_eV_per_atom": 0.7, "mean_states_per_eV_per_atom_in_ranges_from_the_fermi_level": {"−1.5 to 0 eV": 0.72, "−0.3 to 0 eV": 0.63, "0 to 0.3 eV": 0.63, "0 to 1.5 eV": 0.46}, "shares_at_the_fermi_level_percent": {"Y 4d": 53, "Fe 3d": 20, "C 2p": 3, "the rest": 24}, "states_at_the_fermi_level_per_eV_per_atom_of_its_element": {"Y 4d": 0.92, "Fe 3d": 0.69, "C 2p": 0.12}}, "structure": {"cell": {"a": 5.069, "c": 3.791}, "sites": [["Y", "2e", 0, 0.5, 0.5], ["Mg", "1a", 0, 0, 0], ["Fe", "1c", 0.5, 0.5, 0], ["C", "1d", 0.5, 0.5, 0.5]], "relaxed_in": "r²SCAN", "starting_structure": "a calculated one from the Open Quantum Materials Database"}, "ground_state": {"method": "r²SCAN", "program": "our DFT code", "energy_above_hull_meV_per_atom": 57, "magnetic_order": "antiferromagnetic"}, "notes_on_the_results": {"notes": ["Within 1.5 eV of the Fermi level the density of states, per eV and atom and averaged over about 0.1 eV, is highest (1.14) at −0.65 eV. It stays above half of that from −0.88 to −0.38 eV. Within 1.5 eV of the Fermi level it is lowest (0.24) at +1.25 eV."]}, "run_times": {"this_property": ["Our DFT code, r²SCAN single point with density of states (10 atoms, 245 k-points, 1,521-point k-mesh for the density of states, spin-polarised): 20 s on 16 vCPUs (AMD EPYC)."]}}